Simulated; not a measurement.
{"formula": "CsBiBrF3", "space_group": "C2/m", "property": "band gap", "method": {"name": "HSE06, without phonons or spin–orbit coupling, but for the values that name the coupling", "program": "dft", "known_error": "In our tests on 56 compounds of Tl, Pb or Bi, HSE06 without spin–orbit coupling missed the measured gap by 0.5 eV on average, and was usually too wide."}, "notes": ["HSE06's band edges were sought on its k-mesh, at points where the ground state's bands lie at or near their edges, and where its own levels pointed to a narrower gap. So a place that symmetry doesn't fix is usually taken from those bands, and is only rough.", "The change that spin–orbit coupling makes to the gap is from HSE06 made self-consistent with it.", "In our tests on 16 gaps under 4 eV, HSE06 with the coupling was 0.2 eV narrower than measured on average, and it can be 1 eV narrower in an ionic crystal.", "Coordinates of k are in the reciprocal axes of the conventional cell."], "values": {"band_gap_eV": 4.87, "gap_type": "indirect", "valence_top_at": "near k = (0.04, 0.24, 0)", "conduction_bottom_at": "zone-boundary point k = (1, 0, −0.5)", "least_direct_gap_eV": 5.16, "least_direct_gap_at": "zone-boundary point k = (1, 0, −0.5)", "band_gap_with_spin_orbit_eV": 4.16, "least_direct_gap_with_spin_orbit_eV": 4.38}, "structure": {"cell": {"a": 19.246, "b": 4.337, "c": 7.137, "beta": 99.66}, "sites": [["Cs", "4i", 0.0529, 0, 0.2589], ["Bi", "4i", 0.347, 0, 0.1874], ["Br", "4i", 0.2839, 0, 0.7681], ["F", "4i", 0.1183, 0, 0.8099], ["F", "4i", 0.4179, 0, 0.4486], ["F", "4i", 0.4374, 0, 0.0619]], "relaxed_in": "r²SCAN", "starting_structure": "a calculated one from the Alexandria database"}, "ground_state": {"method": "r²SCAN", "program": "dft", "energy_above_hull_meV_per_atom": 30, "band_gap_eV": 4.27, "band_gap_with_spin_orbit_eV": 3.55, "magnetic_order": "none"}, "notes_on_the_results": {"notes": ["The remaining notes are on the crystal's structure and ground state.", "The crystal's relaxation began in space group P-1 with 12 atoms in the primitive cell, and ended within 0.03 Å of the higher symmetry of space group C2/m."]}, "run_times": {"this_property": ["HSE06 single point with band energies, 2 runs (12 atoms): 9 s (20 k-points, bands at 9 k-points) and 18 s (16 k-points, bands at 4 k-points) on 16 vCPUs.", "HSE06+SOC single point with band energies (12 atoms, 16 k-points, bands at 4 k-points): 2.0 min on 16 vCPUs (Intel Xeon).", "Together these used 39 vCPU-minutes."]}}